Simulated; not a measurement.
{"formula": "Mg2GeO4", "space_group": "Fd-3m", "property": "point defect", "of": {"defect": "Li on Mg's site"}, "method": {"name": "r²SCAN supercell at one k-point, searched from several starting structures in PBEsol, relaxed in VASP, given its energies by single points in our DFT code, corrected for its size, and set against HSE06's band edges", "program": "VASP 6.6.1 for the supercells' structures, with our DFT code for their energies, our DFT code for the band edges and the permittivity, and pydefect 0.10.1 for the correction", "known_error": "Twenty-four acceptors' levels were 0.26 eV from measured ones on average, and mostly too deep, and localised holes were up to 0.8 eV too deep; formation energies were 0.5 eV off for Schottky and Frenkel pairs, nearly all in halides, and a like calculation of neutral oxygen vacancies was 0.8 eV off. All those tests but the oxygen vacancies' had VASP's energies for the supercells, and not our DFT code's. The cells weren't relaxed again in our DFT code, which would usually change the energies only slightly. A capture's relaxation and emission peak are more sensitive to that."}, "notes": ["Charges from +1 to −1 were calculated, in a supercell of 84 atoms whose images lie 10.1 Å apart. There, at one mean-value k-point, away from Γ, VASP relaxed seven defect structures with PBEsol, and then, with r²SCAN, the best at each charge that the defect held. A relaxation stops, often at its first step in the second functional, once it is predicted to gain under 4 meV more in the first or 8 meV in the second, and that gain is counted. One that runs out of steps may have up to 50 meV left. The size correction (after Kumagai and Oba) uses a static permittivity of 8.0.", "The remaining notes are on the crystal's structure and ground state.", "The measured crystal that matches it was made under high pressure, and may be only metastable at normal pressure.", "The gap in r²SCAN is typically 20 to 30% too narrow, by our tests."], "caution": "Some of these results are doubtful; see the notes after them.", "structure": {"origin_choice": 2, "cell": {"a": 8.248}, "sites": [["Mg", "16c", 0, 0, 0], ["Ge", "8b", 0.375, 0.375, 0.375], ["O", "32e", 0.2502, 0.2502, 0.2502]], "relaxed_in": "r²SCAN", "starting_structure": "a measured one from the Crystallography Open Database"}, "values": {"host_band_gap_eV": 5.22, "stable_charges": [0, -1], "further_charges_may_be_stable": true, "transition_levels": [{"charges": "0/-1", "above_valence_band_eV": 1.65, "below_conduction_band_eV": 3.57, "kind": "hole localised at the defect"}], "formation_energy_with_fermi_level_at_valence_band_top_eV": {"0": 1.6, "-1": 3.25}, "formation_energy_with_fermi_level_in_mid_gap_eV": 0.64, "growth_for_these_energies": {"favours_the_defect": "most", "chemical_potentials_from_elements_at_0_K_eV": {"Li": -2.94, "Mg": -4.99}, "in_equilibrium_with": ["O₂ gas at 1000 K and 1 bar", "solid Li₂GeO₃ from the Materials Project"]}, "unpaired_electrons": {"0": 1, "-1": 0}, "capture_of_a_carrier": {"charge_before": 0, "captures": "electron", "zero_phonon_line_eV": 3.57, "relaxation_energy_eV": 1.23, "mean_phonon_energy_meV": 64, "huang_rhys_factor": 19.1, "classical_barrier_to_nonradiative_capture_eV": 1.12, "emission_peak_if_radiative_eV": 2.35, "emission_width_at_300_K_eV": 0.72}}, "ground_state": {"method": "r²SCAN", "program": "our DFT code", "energy_above_hull_meV_per_atom": 0, "magnetic_order": "none"}, "notes_on_the_results": {"notes": ["Aligned by the mean electrostatic potential, HSE06's valence-band top lies 0.84 eV below r²SCAN's, and its conduction-band bottom 0.25 eV above r²SCAN's, whose gap is 4.13 eV with the supercell's settings. Unless it is said below, a deep level stays put while those edges move, so its depth changes by that edge's shift.", "The formation energies and levels are from single points in our DFT code with r²SCAN, at the same k-point, on the structures that VASP relaxed: the perfect cell's and the defect's at charges of +1, 0 and −1, and also as the trapped hole distorts it. The elements' energies are our DFT code's too, as the chemical potentials are. The structures, the spins, the orbitals that decide which states count and the relaxation that follows a capture are VASP's. So are r²SCAN's own gap and band edges above, and the energy by which the perfect crystal traps a carrier, which therefore compares only roughly with the energies here.", "At the level (0/−1) the hole is localised on a single O (one with 1 Ge, 1 Li and 2 Mg neighbours). Its energy is taken from the orbital that it empties, in the distorted cell with that orbital filled, since r²SCAN would spread it out, and moves with the valence-band top from r²SCAN to HSE06. It isn't known whether the defect can turn positive, since no starting structure put a second hole into the first one's distortion.", "At a charge of −1, it has 6 O at 2.07 to 2.10 Å, where Mg had 6 O at 2.06 Å. At a charge of 0 the defect has the localised hole. 76% of its orbital is on one O. The O's bond to Ge, of 1.77 Å, lengthens by 0.09 Å, its 2 bonds to Mg, of 2.02 Å, lengthen by 0.12 Å, and its bond to Li, of 2.07 Å, lengthens by 0.34 Å.", "At a charge of 0 the defect can capture an electron from the conduction-band bottom, which frees 3.57 eV. The atoms then move, by 2.0 amu^½ Å in mass-weighted distance, and give 1.23 eV to phonons, so the emission peaks at 2.35 eV. Of that relaxation, 0.37 eV is the correction for the cell's size, mostly for the ions' polarisation beyond it. The motion and its forces are only those within the cell. By the forces that set off that motion, the phonons' mean energy is 64 meV, and so the Huang–Rhys factor is 19. That makes the band 0.66 eV wide at half its height in the cold, and 0.72 eV at 300 K. The two states' parabolas cross 1.1 eV up, which is the classical barrier to capture without light. Any error in HSE06's gap passes into these energies. Stiff modes rule the phonons' mean energy, so the Huang–Rhys factor is a lower bound. In our tests in GaN, this method's emission peaks were 0.15 to 0.9 eV too low.", "By this method a hole also traps itself in the perfect crystal, by 0.64 eV, so no more than the rest of its depth binds it to the defect.", "O₂ is taken as no richer than at 1000 K and 1 bar, and all else is at 0 K. With the Fermi level less than 1.97 eV below the conduction-band bottom its energy is below zero, so it would form until it had pushed the Fermi level back.", "Only the nearest neighbours are listed, so longer bonds may be left out. HSE06 often makes so wide a gap too narrow, by a few tenths of an eV or, in the widest, by over 2 eV, so levels may lie further from one edge or both than is given, and one just inside the true gap may be missed. The edges' error also passes into the formation energies of charged states, and of those with a shallow or localised carrier.", "The remaining notes are on the crystal's structure and ground state.", "Learned potentials relaxed some other structures of this formula and put them higher, and DFT didn't calculate them, so one may still be lower."]}, "run_times": {"this_property": ["Our DFT code, r²SCAN single point, 6 runs: from 2 s (14 atoms, 4×4×4 k-mesh) to 4.2 min (84 atoms, 1 k-point, spin-polarised, charged cell) on 4 vCPUs, summing to 12 min.", "Our DFT code, HSE06 single point (14 atoms, 4×4×4 k-mesh): 8 s on 16 vCPUs (AMD EPYC).", "Our DFT code, r²SCAN single point with band energies, 2 runs (14 atoms, 5×5×5 k-mesh): 2 s (bands at 4 k-points) and 17 s (bands at 16 k-points) on 4 vCPUs.", "Our DFT code, r²SCAN DFPT Γ-point phonons, permittivity and Born charges with their ground state (14 atoms, 4×4×4 k-mesh, 4×4×4 k-mesh for the field's response in a reduced basis): 1.7 min on 16 vCPUs (Intel Xeon).", "pydefect, finite-size charge corrections, 13 runs: 2 to 3 s each on 4 vCPUs (Intel Xeon), summing to 27 s.", "Its runs, timed or not, include those on the perfect crystal, and any on an element, but not those behind its hull of competing phases."]}}